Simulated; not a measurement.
{"property": "formation energy and charge levels of a defect in a 2D semiconductor or insulator", "host": "monolayer WSe₂ (2H) under 2% biaxial compression", "formula": "WSe2", "defect": "an interstitial of Ni inside the layer", "symbol": "Ni_i", "series": ["Interstitials in monolayer WSe₂ under 2% biaxial compression, with what is put in changing", "Ni_i in monolayer WSe₂, with the biaxial strain changing"], "method": "Plane-wave PAW DFT in our DFT code, on a free-standing monolayer that repeats only in its plane, with no symmetry and no vibrations. r²SCAN+rVV10 made 82 rough relaxations in a cell of 48 sites at one k-point, from different sites, remade bonds, random moves and net spins, and from the lowest neutral shapes among 120 relaxations in a learned potential. The search had no starts from the learned potential PET-MAD. In 3,051 other cases its starts gave a neutral form over 0.1 eV (4% of a typical gap) below the other first starts' in 1.0%, and such a form of another defect in 2.4%. That test covered only neutral states. r²SCAN+rVV10 relaxed the lowest few at each charge in the main cell of 108 sites at Γ, and HSE06, which has no dispersion here, relaxed the lowest few of those, and each charge's shape at the next. r²SCAN+rVV10 also tried HSE06's lowest. rev-vdW-DF2 relaxed only r²SCAN+rVV10's lowest, or failing that HSE06's. Each of these three functionals has its own lattice, which is strained and held. Forces were brought under 0.025 eV/Å. The charges from −2 to +2 were tried. The screened hybrid is a single point on HSE06's structure. It is r²SCAN with a share of exact exchange that follows the sheet's calculated screening, from 7% at short range to 100% at long range. Spin–orbit coupling is only in the values that name it, which are single points with any moment along the normal. Each listed charge's lowest state in the main cell was tested by our DFT code's search for lower electronic states. A charged cell is corrected to a lone defect by our own form of the dielectric-slab correction (after Komsa and others, Phys. Rev. X 4, 031044), with r²SCAN+rVV10's static polarisabilities and the far atoms' potentials.", "lab_check_and_known_error": "This kind missed its lab check for levels, sites and ionisation energies, and passed it for the type of doping. The levels were measured by tunnelling in Mo and W dichalcogenides on substrates, while these sheets are free, and are themselves uncertain by 0.1 to 0.35 eV. With spin–orbit shifts added, HSE06's one-electron levels missed 21 measured depths by 0.30 eV on average (14% of the gap, against a mark of 10%), mostly by being shallower, and ordered 87% of clearly different pairs rightly. Its charge transition levels missed 12 by 0.29 eV (15%), the screened hybrid's by 0.27 (14%), and both ordered only 55% rightly. HSE06 had the measured type of doping in 24 of 26 cases, and the site, shape or spin in 10 of 14, some of them measured on thicker crystals, and two hosts' ionisation energies missed by 3% on average. Before doubtful measurements were set aside those were 25 of 29, 10 of 15 and, for three hosts, 6%. No formation energy was checked against a measurement. In r²SCAN+rVV10, and mostly in Mo and W dichalcogenides, a cell about twice as large moved formation energies and levels by 0.02 eV on average (under 1% of the mean energy or gap), though a shallow carrier's can move by 0.2. In that functional VASP repeated 49 formation energies to 0.02 eV on average (0.7% of their mean size), and 99 levels to under 0.01 eV (0.3% of the gap). In 59 cases from across this kind, a search with three times the starts found an HSE06 state that was over 0.1 eV lower (4% of a typical gap) at 10 of 195 charges, by up to 0.85 eV, though at none in a Mo or W dichalcogenide.", "definitions": "A defect counts as named while its guests stay near their sites and no other atom leaves its own by most of a bond. Other defects of the same atoms, such as swaps, weren't searched in full. Charge transition levels are thermodynamic, between the lowest shapes and spins found at each charge, and include the weakly screened energy of charging a sheet in vacuum. Of the band gaps, only the screened hybrid's and G₀W₀'s have that energy too, so a level just beyond another method's edge (a negative depth) can be inside a free sheet's gap. The screened hybrid's depths can be a few tenths of an eV too large, as its gap is mostly wider than G₀W₀'s and lacks spin–orbit coupling. A substrate or a dielectric would narrow the gap, and make donors and acceptors shallower. A carrier spreads over the cell if its mean weight on the outer half of the atoms is over 60% of that on all. A charge that is only such a carrier isn't counted, and a method that doesn't hold a charge has no value for its levels. A defect that is positive at mid-gap acts as a donor, and one that is negative as an acceptor, while a neutral one may still be a deep trap. There two charges are given where a level lies within 0.1 eV, and a neutral defect's spread carrier counts as given up. The screening length is 2π times the in-plane polarisability. One-electron levels are Kohn–Sham eigenvalues above that method's valence band, aligned by the far atoms with no charge correction. They're among the ten bands on either side of the last filled one, less those that spread over the cell. Without spin or spin–orbit coupling each holds two electrons. HSE06's solid reservoirs have r²SCAN+rVV10's cells, which are scaled to its own minimum unless they hold layers, chains or molecules. In a limit that is rich in one of the host's elements, the monolayer sets the other's, and no further compound is considered. A method in which the monolayer is unstable against its elements has no such limits. Heights count from the bent sheet, and nearest atoms are in Å from the defect's middle, with z along the normal. Moments are Hirshfeld's. A small v is a vacancy.", "notes": ["The functionals differ over magnetic metals, and HSE06 suits them least, so formation energies from metallic Ni are less sure, though the levels don't rest on that. In HSE06, r²SCAN+rVV10 and rev-vdW-DF2 that metal has 0.9, 0.7 and 0.6 μB, and a cohesion of 3.4, 4.8 and 4.9 eV an atom.", "In HSE06 and r²SCAN+rVV10 neutral Ni_i is metastable, since the same atoms are lower as another defect, which is described at the end. No barrier between them was calculated, and no other neutral value is of that form.", "In HSE06 the level to the charge +2 lies well inside the valence band, and isn't listed.", "At the charge +1 the atoms ended in HSE06 as another defect than when neutral, or didn't settle, so the levels and the stable charges leave it out.", "In HSE06 the level to the charge -2 lies well inside the conduction band, and isn't listed.", "In HSE06 the charge -1 is stable over less than 0.15 eV, which is within the method's error."], "host_values": {"lattice_constants_Å": {"HSE06": [3.221], "r²SCAN+rVV10": [3.233], "rev-vdW-DF2": [3.238]}, "bonds_in_HSE06_Å": {"W–Se": [2.51]}, "band_gap_eV": {"HSE06": 2.15, "screened hybrid": 2.67, "r²SCAN+rVV10": 1.77, "rev-vdW-DF2": 1.55, "r²SCAN+rVV10 with spin–orbit coupling": 1.42}, "valence_band_from_the_vacuum_eV": {"HSE06": -5.4, "screened hybrid": -5.7, "r²SCAN+rVV10": -5.26, "rev-vdW-DF2": -5.24, "r²SCAN+rVV10 with spin–orbit coupling": -5.03}, "static_screening_length_in_r²SCAN+rVV10_Å": 43.5, "formation_energy_eV_per_formula_unit": {"HSE06": -1.9, "r²SCAN+rVV10": -1.58, "rev-vdW-DF2": -1.44}}, "formation_energy_when_neutral_eV": {"caution": "Some of these results are doubtful; see the notes after them.", "from fcc Ni": {"HSE06": 3.03, "r²SCAN+rVV10": 2.94, "rev-vdW-DF2": 2.83}, "notes_on_the_results": {"caution": ["At the charge 0 the same atoms were 0.9 eV lower as another defect, in HSE06, which isn't counted."]}}, "energy_released_as_the_free_neutral_atom_joins_the_sheet_eV": {"HSE06": 0.34, "r²SCAN+rVV10": 1.9, "rev-vdW-DF2": 2.05}, "charge_with_the_Fermi_level_at_mid_gap": {}, "charges_stable_within_the_gap": {"HSE06": [0, -1], "screened hybrid": [0, -1]}, "charge_transition_levels": [{"transition": "(0/-1)", "caution": "Some of these results are doubtful; see the notes after them.", "from_the_vacuum_eV": {"HSE06": -3.29, "screened hybrid": -3.36, "r²SCAN+rVV10": -3.43, "rev-vdW-DF2": -3.55, "r²SCAN+rVV10 with spin–orbit coupling": -3.47}, "above_the_valence_band_eV": {"HSE06": 2.11, "screened hybrid": 2.34, "r²SCAN+rVV10": 1.84, "rev-vdW-DF2": 1.68, "r²SCAN+rVV10 with spin–orbit coupling": 1.55}, "below_the_conduction_band_eV": {"HSE06": 0.04, "screened hybrid": 0.33, "r²SCAN+rVV10": -0.07, "rev-vdW-DF2": -0.14, "r²SCAN+rVV10 with spin–orbit coupling": -0.13}, "notes_on_the_results": {"caution": ["At the charge 0 the same atoms were 0.9 eV lower as another defect, in HSE06, which isn't counted."]}}], "agreement_of_the_methods": "HSE06, r²SCAN+rVV10 and rev-vdW-DF2 agree on the sign of the formation energy from the elements, and span 0.20 eV, or 7% of the largest. From the vacuum, the 4 functionals' (0/-1) levels span 0.26 eV, or 12% of HSE06's gap.", "states": [{"charge": 0, "method": "HSE06", "net_spin_μB": 0, "structure": "One Ni lies 1.12 Å from the sheet's middle plane, in a hollow, with 3 Se at 2.21 Å and 3 W at 2.32 Å. The sheet bends by 0.2 Å across the cell.", "Bader_charges_e": ["Ni -0.25"], "one_electron_levels_in_the_gap_eV": {"HSE06": ["1.93 (×2): empty, 56% on W, 41% on Se"], "r²SCAN+rVV10 with spin–orbit coupling": ["1.22 (×2): empty", "1.35 (×2): empty"]}, "nearest_atoms": ["Ni 0.00 0.00 -1.29", "Se 1.82 1.05 -1.97", "Se -1.82 1.05 -1.97", "Se 0.00 -2.10 -1.97", "W -1.79 -1.03 -0.23", "W 1.79 -1.03 -0.23", "W 0.00 2.07 -0.23", "Se 1.57 0.91 1.40", "Se -1.57 0.91 1.40", "Se 0.00 -1.81 1.40"]}, {"charge": -1, "method": "HSE06", "net_spin_μB": 1, "structure": "One Ni lies 1.07 Å from the sheet's middle plane, in a hollow, with 3 Se at 2.20 Å and 3 W at 2.34 Å. The sheet bends by 0.2 Å across the cell.", "largest_moments_μB": ["W 0.20", "W 0.19", "W 0.11", "W 0.10"], "Bader_charges_e": ["Ni -0.21"], "one_electron_levels_in_the_gap_eV": {"HSE06": ["0.08: up, filled, 64% on W, 31% on Se, 5% on Ni", "1.58: up, filled, 58% on W, 37% on Se, 5% on Ni", "1.94: up, empty, 56% on W, 41% on Se", "0.18: down, filled, 59% on W, 33% on Se, 8% on Ni", "1.99 (×2): down, empty, 54% on W, 44% on Se"], "r²SCAN+rVV10 with spin–orbit coupling": ["1.18: filled", "1.29: empty", "1.33: empty"]}, "charge_correction_eV": 0.78, "nearest_atoms": ["Ni 0.00 0.00 -1.23", "Se 0.00 -2.08 -1.95", "Se 1.78 1.08 -1.95", "Se -1.78 1.08 -1.95", "W 0.00 2.11 -0.22", "W 1.84 -1.03 -0.21", "W -1.84 -1.03 -0.20", "Se 0.00 -1.78 1.41", "Se -1.57 0.93 1.42", "Se 1.57 0.93 1.42"]}], "lowest_neutral_shapes_of_the_search": [{"method": "r²SCAN+rVV10, roughly, in the small cell", "above_the_lowest_eV": 0.0, "net_spin_μB": 0, "structure": "One Ni lies 0.99 Å from the sheet's middle plane, in a hollow, with 3 Se at 2.22 Å and 3 W at 2.29 (×2) and 2.31 Å."}, {"method": "r²SCAN+rVV10, roughly, in the small cell", "above_the_lowest_eV": 1.99, "net_spin_μB": 0, "structure": "One W lies 0.62 Å along the normal and 0.87 Å sideways from a site of W, with 1 Ni at 2.22 Å, 6 Se at 2.42 (×2), 2.63, 2.77 (×2) and 2.97 Å and 4 W at 2.71 (×2), 3.46 and 3.48 Å. From it, that site's other neighbours are 1 Se at 4.35 Å. One Ni lies 1.00 Å along the normal and 0.58 Å sideways from a site of W, with 4 Se at 2.17, 2.29 (×2) and 2.70 Å and 3 W at 2.22 and 2.83 (×2) Å. The sheet bends by 0.1 Å across the cell."}], "the_same_neutral_atoms_as_another_defect": {"lower_by_eV": {"HSE06": 0.9, "r²SCAN+rVV10": 0.58}, "method": "HSE06", "net_spin_μB": 0, "structure": "One Ni lies 0.99 Å beyond the sheet's outer plane of atoms, in line with a site of W along the normal, with 3 Se at 2.20 Å and 1 W at 2.63 Å."}, "run_times": ["r²SCAN+rVV10 single point in our DFT code (48 atoms): 22 s on 4 vCPUs (AMD EPYC).", "r²SCAN+rVV10 rough relaxations of the search, up to eight in turn, in our DFT code, 19 runs (49 atoms): 125 to 1,528 s each on 4 vCPUs (AMD EPYC 9755).", "relaxations with a learned potential, and not DFT (49 atoms): 6 s on one shared H100.", "r²SCAN+rVV10 single point in our DFT code, 7 runs (108 to 109 atoms): 87 to 187 s each on 16 vCPUs (AMD EPYC 9755, Intel Xeon, Intel Xeon 6975P-C).", "r²SCAN+rVV10 relaxation in our DFT code, 10 runs (109 atoms): 105 to 438 s each on 16 vCPUs (AMD EPYC 9755, Intel Xeon 6975P-C).", "HSE06 single point in our DFT code (108 atoms): 206 s on 16 vCPUs (Intel Xeon).", "HSE06 relaxation in our DFT code, 11 runs (109 atoms): 14 to 74 s each on one H100.", "r²SCAN+rVV10 search for a lower electronic state in our DFT code, 7 runs (109 atoms): 692 to 3,372 s each on 16 vCPUs (AMD EPYC 9755).", "HSE06 search for a lower electronic state in our DFT code, 7 runs (109 atoms): 59 to 162 s each on one H100.", "screened hybrid single point in our DFT code (108 atoms): 26 s on one H100.", "screened hybrid single point with a search for a lower electronic state in our DFT code, 5 runs (109 atoms): 44 to 175 s each on one H100.", "rev-vdW-DF2 single point in our DFT code (108 atoms): 39 s on 16 vCPUs (Intel Xeon).", "rev-vdW-DF2 relaxation with a search for a lower electronic state in our DFT code, 5 runs (109 atoms): 142 to 463 s each on 16 vCPUs (AMD EPYC 9755).", "r²SCAN+rVV10 spin–orbit single point in our DFT code (108 atoms): 21 s on one H100.", "r²SCAN+rVV10 spin–orbit single point with a search for a lower electronic state in our DFT code, 5 runs (109 atoms): 21 to 101 s each on one H100."]}